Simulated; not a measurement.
{"formula": "Sr3CaCu2O6", "space_group": "Cm", "property": "orbital make-up of the electronic states", "method": {"name": "r²SCAN+U (U = 3 eV on Cu), with Löwdin's projections of the states", "program": "our DFT code", "known_error": "In our tests on eleven compounds of Cr to Ni, VASP's U, which acts on other orbitals than our DFT code's, gave the d states 1 to 9 points more of the valence edge, in one made the lowest empty state another band's, and moved the d states' centre up by up to 0.4 eV and the anion's p down by up to 0.6 in the five where those were compared, while another choice of orbitals often changes a share by 10 to 60% of itself."}, "notes": ["Our DFT code projects the states on free atoms' orbitals, made orthogonal by Löwdin's method, and our own script averages over energy, so counts and shares are approximate.", "A shell's centre is the mean energy of the middle 80% of its filled states, over all its element's atoms, and its marks are the means around their 10% and 90% points. Its count includes its share of the bonds, so a formally empty shell has one too.", "What a shell has below the lowest energy that is counted, as in the 2s bands of N, O and F, is left out, so its count can be short.", "Energies are from the valence-band top, and states are counted down to −12 eV. A shell may have gaps between its marks, so its centre is a mean and needn't be a level. Weight in a distant band can pull a mark far out, and the centre too.", "The U lowers the filled states of the shell that it acts on and raises the empty ones, so these figures depend on its size.", "The shares of the highest filled and the lowest empty state are means over any states that are degenerate with them. Those within 0.3 eV can differ, since a flatter band nearby can outweigh that state.", "The rest of the states lies in shells that aren't named, such as most elements' outer s, or in no orbital, as between the atoms. Most metals' empty p shells aren't projected on, so their neighbours' counts and shares take in part of that weight.", "The empty d shells of Sr and Ca are projected on for the shares, and not for the counts.", "The d shells of Sr and Ca are wide enough to take in part of the neighbours' states, so their weight in the filled states can be too high.", "The remaining notes are on the crystal's structure and ground state.", "In our tests on ten oxides and oxychlorides of divalent Cu, the gap in r²SCAN with a U missed measured ones by 0.4 eV on average, and was from 1.0 too narrow to 0.4 too wide.", "r²SCAN+U can choose the wrong magnetic order, or give one to a crystal that really has none."], "caution": "The crystal's structure or ground state is in some doubt; see the notes after the results.", "structure": {"cell": {"a": 13.03, "b": 3.88, "c": 6.883, "beta": 105.29}, "sites": [["Sr", "2a", 0, 0, 0], ["Sr", "2a", 0.0019, 0, 0.4969], ["Sr", "2a", 0.2969, 0, 0.6467], ["Ca", "2a", 0.2966, 0, 0.1463], ["Cu", "2a", 0.6493, 0, 0.3142], ["Cu", "2a", 0.6502, 0, 0.8319], ["O", "2a", 0.1524, 0, 0.3158], ["O", "2a", 0.1529, 0, 0.8335], ["O", "2a", 0.4903, 0, 0.2434], ["O", "2a", 0.4938, 0, 0.7445], ["O", "2a", 0.8049, 0, 0.3894], ["O", "2a", 0.8048, 0, 0.9124]], "relaxed_in": "r²SCAN+U (U = 3 eV on Cu)", "starting_structure": "a calculated one from the Materials Project"}, "values": {"filled_shells": {"Cu 3d": {"electrons_per_atom": 9.3, "centre_eV": -4.01, "lower_mark_eV": -5.3, "upper_mark_eV": -1.7}, "O 2p": {"electrons_per_atom": 5.3, "centre_eV": -2.19, "lower_mark_eV": -4.6, "upper_mark_eV": -1.0}}, "shares_within_0.3_eV_of_the_valence_band_top_percent": {"O 2p": 68, "Cu 3d": 24, "Sr 4d": 2, "Ca 3d": 1, "the rest": 5}, "shares_within_0.3_eV_of_the_conduction_band_bottom_percent": {"Cu 3d": 51, "O 2p": 39, "Sr 4d": 2, "Ca 3d": 1, "the rest": 7}, "shares_of_the_highest_filled_state_percent": {"O 2p": 69, "Cu 3d": 23, "Sr 4d": 3, "the rest": 5}, "shares_of_the_lowest_empty_state_percent": {"Cu 3d": 55, "O 2p": 36, "Sr 4d": 2, "Ca 3d": 1, "the rest": 6}}, "ground_state": {"method": "r²SCAN+U", "program": "our DFT code", "energy_above_hull_meV_per_atom": 11, "magnetic_order": "antiferromagnetic"}, "notes_on_the_results": {"notes": ["The remaining notes are on the crystal's structure and ground state.", "The electrons with a U may settle in several states, and this is the lowest that a search found in this cell."]}, "run_times": {"this_property": ["Our DFT code, r²SCAN+U single point with density of states, 2 runs (24 atoms, 4×4×4 k-mesh, 648-point k-mesh for the density of states, spin-polarised): 3.8 to 4.5 min each on 16 vCPUs (AMD EPYC).", "Of these, the runs added for the analysis of the shells (methods run: r²SCAN+U) used 61 vCPU-minutes.", "Of these, the runs added for the analysis of the band edges (methods run: r²SCAN+U) used 71 vCPU-minutes.", "A calculation may also rest on runs that weren't added for it."]}}